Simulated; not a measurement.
{"formula": "Cu2HfTe2Se", "space_group": "C2/m", "property": "point defect", "of": {"defect": "Mg on Cu's site", "site": ["Cu", "4i", 0.0451, 0, 0.1569]}, "method": {"name": "r²SCAN supercell at one k-point, searched from several starting structures in PBEsol, corrected for its size, and set against HSE06's band edges", "program": "VASP 6.6.1, with our DFT code for the band edges and the permittivity, and pydefect 0.10.1 for the correction"}, "notes": ["Charges from +1 to −1 were calculated, in a supercell of 48 atoms whose images lie 10.8 Å apart. There, at one mean-value k-point, away from Γ, VASP relaxed eleven defect structures with PBEsol, and then, with r²SCAN, the best at each charge that the defect held. A relaxation stops, often at its first step in the second functional, once it is predicted to gain under 4 meV more in the first or 8 meV in the second, and that gain is counted. One that runs out of steps may have up to 50 meV left. The size correction (after Kumagai and Oba) uses a static permittivity of 11 to 20 by axis. Of two sites it is on the one that is lowest at a charge of +1, by 0.25 eV in PBEsol. Its other charges were started only there, and on another site its levels may differ.", "Only the nearest neighbours are listed, so longer bonds may be left out.", "The remaining notes are on the crystal's structure and ground state.", "r²SCAN puts Cu's and Ag's filled d levels too high, so such a compound's gap is typically 0.6 to 1.1 eV too narrow, and can close."], "caution": "Some of these results are doubtful; see the notes after them.", "structure": {"cell": {"a": 19.885, "b": 4.021, "c": 7.238, "beta": 98.39}, "sites": [["Cu", "4i", 0.0451, 0, 0.1569], ["Cu", "4i", 0.287, 0, 0.5761], ["Hf", "4i", 0.3579, 0, 0.9488], ["Te", "4i", 0.2498, 0, 0.2166], ["Te", "4i", 0.419, 0, 0.6294], ["Se", "4i", 0.083, 0, 0.854]], "relaxed_in": "r²SCAN", "starting_structure": "a calculated one from the Open Quantum Materials Database"}, "values": {"host_band_gap_eV": 0.89, "stable_charges": [1, 0], "transition_levels": [{"charges": "+1/0", "above_valence_band_eV": 0.82, "below_conduction_band_eV": 0.07, "kind": "shallow donor"}], "formation_energy_with_fermi_level_at_valence_band_top_eV": {"+1": 0.83, "0": 1.65}, "formation_energy_with_fermi_level_in_mid_gap_eV": 1.27, "growth_for_these_energies": {"favours_the_defect": "most", "chemical_potentials_from_elements_at_0_K_eV": {"Mg": -1.95, "Cu": 0.0}, "in_equilibrium_with": ["the phases into which the crystal would decompose, in its place", "elemental Cu", "solid Cu₇Te₄ from OQMD", "solid HfSe₂ from the Materials Project", "solid Cu₂HfTe₃ from the Materials Project", "solid MgSe from the Materials Project"]}}, "ground_state": {"method": "r²SCAN", "program": "our DFT code", "energy_above_hull_meV_per_atom": 14, "magnetic_order": "none"}, "notes_on_the_results": {"notes": ["Aligned by the mean electrostatic potential, HSE06's valence-band top lies 0.31 eV below r²SCAN's, and its conduction-band bottom 0.09 eV above r²SCAN's, whose gap is 0.49 eV with the supercell's settings. These values leave out spin–orbit coupling, which narrows the ground state's gap by 0.09 eV. Unless it is said below, a deep level stays put while those edges move, so its depth changes by that edge's shift.", "The level (+1/0) is shallow: no deeper state of its electron was found by a search that began in PBEsol, and a hydrogen-like model with a calculated band mass of 1 free-electron masses binds it by roughly 0.068 eV.", "At a charge of +1, it has 2 Se at 2.50 to 2.64 Å, 2 Te at 2.67 Å and 1 Cu at 2.88 Å, where Cu had 2 Se at 2.42 to 2.54 Å, 2 Te at 2.57 Å and 1 Cu at 2.68 Å, and lies 0.5 Å off the site.", "These energies put the crystal 14 meV per atom above its competing phases of other formulas, which is within the functional's error, so it is taken as level with them, which narrows the chemical potentials' range or fixes them.", "At a charge of −1 the extra electrons spread widely from each of the search's usual starting structures that settled in PBEsol, whose conduction band lies too low. So four distorted starting structures were relaxed again at a k-point where that band lies 0.06 eV higher. None gave a settled structure with those electrons localised in the gap. A DX centre isn't ruled out.", "With the Fermi level at the valence-band top, the formation energy is 3.27 eV at a charge of −1. By these runs that charge is never stable, and in a larger cell the defect may not keep it."], "on_the_method": {"known_error": "Twenty donors' levels were 0.15 eV from measured ones on average, but the seven deeper than 0.1 eV were 0.4 off and the worst 1.4; formation energies were 0.5 eV off for Schottky and Frenkel pairs, nearly all in halides, and a like calculation of neutral oxygen vacancies was 0.8 eV off."}}, "run_times": {"this_property": ["Our DFT code, r²SCAN single point (12 atoms, 36 k-points): 14 s on 4 vCPUs (AMD EPYC).", "Our DFT code, HSE06 single point with band energies (12 atoms, 64 k-points, bands at 4 k-points): 6.8 min on 16 vCPUs (AMD EPYC).", "Our DFT code, HSE06 single point (12 atoms, 64 k-points): 3.2 min on 16 vCPUs (AMD EPYC).", "Our DFT code, r²SCAN single point with band energies (12 atoms, 80 k-points, bands at 4 k-points): 19 s on 4 vCPUs (AMD EPYC).", "Our DFT code, r²SCAN DFPT Γ-point phonons, permittivity and Born charges with their ground state (12 atoms, 135 k-points, 375-point k-mesh for the density and further k-points of its own for the field's response): 5.8 min on 16 vCPUs (AMD EPYC).", "pydefect, finite-size charge corrections, 11 runs: 2 to 3 s each on 4 vCPUs (Intel Xeon), summing to 24 s.", "Its runs, timed or not, include those on the perfect crystal, and any on an element, but not those behind its hull of competing phases."]}}